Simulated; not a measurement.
{"formula": "W2Mo", "space_group": "P-3m1", "property": "Bader charges", "method": {"name": "r²SCAN, with Bader's analysis of the density", "program": "our DFT code", "known_error": "In our tests on over 100 crystals, our DFT code's and VASP's mean charges of an element differed by 0.01 e in the median, and by about 0.3 e at most, in perchlorates, where our DFT code's match a calculation with all the electrons."}, "notes": ["A Bader charge is not an oxidation state: in a salt it's usually smaller, and in an alloy it also counts how the atoms share the space.", "Our own script averages the atoms' charges, and gives any maximum of the density on a bond between two like atoms of a non-metal or metalloid to those atoms.", "Electrons between the atoms, as in an electride, count as an atom's unless the density has a maximum there.", "The values leave out spin–orbit coupling."], "values": {"mean_charges_e": {"W": -0.08, "Mo": 0.16}, "mean_basin_volumes_Å3": {"W": 16.3, "Mo": 14.8}}, "structure": {"cell": {"a": 4.473, "c": 2.74}, "sites": [["W", "2d", "1/3", "2/3", 0.3311], ["Mo", "1a", 0, 0, 0]], "relaxed_in": "r²SCAN", "starting_structure": "a calculated one from the Alexandria database"}, "ground_state": {"method": "r²SCAN", "program": "our DFT code", "energy_above_hull_meV_per_atom": 6, "magnetic_order": "none"}, "run_times": {"this_property": ["Our DFT code, r²SCAN single point with Bader charges (3 atoms, 4,608 k-points): 16 s on 4 vCPUs (AMD EPYC)."]}}